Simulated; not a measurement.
{"formula": "Na2NpF6", "space_group": "C2", "property": "magnetic ground state among collinear orders", "method": {"name": "r²SCAN", "program": "dft", "known_error": "On compounds of Ce, Yb and the actinides in our tests, it told rightly whether a magnet has a net moment or is an antiferromagnet in 29 of 41, and gave moments to 30 of 43 that have no magnetic order."}, "notes": ["The moments are spins alone, and a site's is that within a sphere whose radius is about 0.4 of its atom's shortest bond.", "The values with spin–orbit coupling rest on a further run, with no atom moved and the spins started along c. All the others leave it out. A small change in an actinide's spin doesn't show that the coupling matters little.", "A partly filled 5f shell has several states in r²SCAN, and a calculation can end in one that is up to 0.1 eV per atom above the lowest, with another gap and another ranking of the magnetic orders. An order of the 5f electrons can distort a crystal far more here than it really does: in our tests it strained a cubic one by 3.5%.", "The moments on neptunium are the spins alone, without the orbital moment, which opposes the spin and is usually as large or larger. The real moments on neptunium, and their order, may be quite different, or they may vanish.", "r²SCAN puts the filled 5f levels of neptunium too high and the empty ones too low, so the real gap may be much wider than r²SCAN's, as it was by 1.5 to 2 eV in our tests of three dioxides."], "caution": "Some of these results are doubtful; see the notes after them.", "structure": {"cell": {"a": 12.62, "b": 5.933, "c": 7.384, "beta": 125.78}, "sites": [["Na", "4c", 0.1664, 0, 0.1655], ["Na", "4c", 0.1667, 0.0013, 0.6987], ["Np", "4c", 0.0068, 0.5014, 0.2568], ["F", "2a", 0, 0.2518, 0], ["F", "2b", 0, 0.2515, 0.5], ["F", "4c", 0.0019, 0.8773, 0.7547], ["F", "4c", 0.1249, 0.6253, 0.1226], ["F", "4c", 0.1245, 0.628, 0.6269], ["F", "4c", 0.1863, 0.3144, 0.9355], ["F", "4c", 0.1913, 0.3157, 0.4419]], "relaxed_in": "r²SCAN", "starting_structure": "a calculated one from the Alexandria database"}, "values": {"magnetic_order": "antiferromagnetic", "kind_of_order_is_decided_in_this_method": false, "net_moment_μB_per_formula_unit": 0.0, "site_moments_μB": {"Np": [2.58, -2.58]}, "with_spin_orbit": {"sizes_of_spin_moments_μB": {"Np": 2.46}}, "without_it_on_the_same_k_points": {"sizes_of_spin_moments_μB": {"Np": 2.58}}, "list_of_orders_from_another_structure_or_filling": [{"order": "spins opposed in all of the Np–Np pairs at 3.70 Å and 2/3 at 5.92 Å", "energy_meV_per_magnetic_atom": -379}, {"order": "the ground state's order (spins opposed in half of the Np–Np pairs at 3.70 Å and 2/3 at 5.92 Å)", "energy_meV_per_magnetic_atom": -377}, {"order": "spins opposed in none of the Np–Np pairs at 3.70 Å and 2/3 at 5.92 Å", "energy_meV_per_magnetic_atom": -373}, {"order": "parallel spins", "energy_meV_per_magnetic_atom": 0}]}, "ground_state": {"method": "r²SCAN", "program": "dft", "energy_above_hull_meV_per_atom": 6}, "notes_on_the_results": {"notes": ["By their coarse meshes of k-points, the list's energies can be several meV off.", "The crystal's relaxation began in space group P321 with 9 atoms in the primitive cell, and didn't keep that symmetry.", "The crystal lies 6 meV per atom above another structure of this formula, one from our own calculations in space group Immm.", "The magnetic order is undecided, since the lowest states are too close to rank with confidence. One of them has a net moment of 3.0 μB per formula unit, and the values are for another. Spins are opposed in half of the Np–Np pairs at 3.69 Å. The spins form (1 1 −1) layers 2.3 Å apart, two up and two down.", "This is the lowest state found from 11 collinear starts. The list's distances and energies, per Np, are from rougher runs with fewer k-points, on the structure to which parallel spins first relaxed. With the two compared states relaxed and with the full k-points, this state lies 0.2 meV per Np below parallel spins. The order that is lowest in the list ends 8.3 meV per Np above this one. The list leaves out further states, from +3.2 up. In the list, the state at 0 is a metal.", "Parallel spins gain 396 meV per Np on leaving the crystal's symmetry, under which the electrons share a degenerate level's orbitals equally. That comes from filling some of those orbitals rather than others, together with the distortion, and mostly from the filling if the atoms hardly move. The comparison of the orders allows for it.", "Spin–orbit coupling, which the search of orders leaves out, splits an f shell's levels by itself, so the real crystal may gain nothing by distorting.", "The list is from before parallel spins gained 396 meV per Np, so its differences hold much of that gain, and aren't couplings of the spins."]}}